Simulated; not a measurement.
{"formula": "Ba2TiVO6", "space_group": "I4/mmm", "property": "band gap", "method": {"name": "HSE06, without phonons or spin–orbit coupling", "program": "dft", "known_error": "In our tests on seven magnetic oxides of Ti or V, HSE06's gap was 0.9 to 2.2 eV wider than the measured one."}, "notes": ["Whether the gap is direct is judged in the zone of the magnetic cell, which is twice as large as the crystal's primitive cell and folds its bands.", "HSE06 can hold up moments and open a false gap in a compound that is really a metal, as many with one d electron or a mixed valence are.", "The remaining notes are on the crystal's structure and ground state.", "r²SCAN+U can choose the wrong magnetic order, or give one to a crystal that really has none.", "A U can give moments to a compound with one d electron that really has none, as it does the metal SrVO₃, and VO₂, whose ions really pair."], "caution": "The crystal's structure or ground state is in some doubt; see the notes after the results.", "values": {"band_gap_eV": 2.03, "gap_type": "direct", "least_direct_gap_eV": 2.03, "sizes_of_the_largest_moments_within_atomic_spheres_μB": {"V": 0.78}}, "structure": {"cell": {"a": 5.67, "c": 7.851}, "sites": [["Ba", "4d", 0, 0.5, 0.25], ["Ti", "2a", 0, 0, 0], ["V", "2b", 0, 0, 0.5], ["O", "4e", 0, 0, 0.263], ["O", "8h", 0.2454, 0.2454, 0]], "relaxed_in": "r²SCAN+U (U = 1.4 eV on Ti and 1 eV on V)", "starting_structure": "a calculated one from the Alexandria database"}, "ground_state": {"method": "r²SCAN+U", "program": "dft", "energy_above_hull_meV_per_atom": 46, "band_gap_eV": 0.71, "magnetic_order": "antiferromagnetic"}, "notes_on_the_results": {"notes": ["The remaining notes are on the crystal's structure and ground state.", "The lowest calculated mixture of competing phases rests on the fitted energy of V, with which that metal's compounds are usually off by 0.1 eV for each of its atoms, and seldom by over 0.3. Alloys and other metal-rich compounds of V are left out in r²SCAN+U, and one of them might lower the mixture."]}, "run_times": {"this_property": ["HSE06 single point with band energies (20 atoms, 32 k-points, bands at 2 k-points, spin-polarised): 46 s on 16 vCPUs (AMD EPYC)."]}}